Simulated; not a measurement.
{"material": "amorphous CaHfO₃ on Si", "family": "amorphous insulators on silicon, germanium and other cubic channels", "design": {"channel": "Si", "host": "Hf", "guest": "Ca", "share": 0.5, "nitrogen": 0}, "what": "one periodic stack of amorphous CaHfO₃ and Si(001), with two interfaces", "formula": "Ca23Hf23O85Si88", "method": "A stack is periodic, with two abrupt interfaces on Si(001), and has no native oxide, interlayer, hydrogen or fixed charge. The insulator has just enough extra anions to take the electrons of the faces' cut bonds. The insulator was melted and quenched between the faces by the learned potential PET-MAD, with every mass set to 25 u, under restraints that keep the channel whole, its back bonds free of anions, the anions apart and the film unpolarised. Then r²SCAN relaxed it for up to about eight steps at one k-point, with the channel's inner planes held, and lined up the two sides by the potentials at their atoms. The insulator's edges are medians over 6 cells of the glass alone, which PET-MAD quenched and r²SCAN relaxed. They are from PBE0 with 1/ε∞ of exact exchange, in one snapshot of PET-MAD's zero-point and 300 K vibrations. The channel's edges are HSE06's at r²SCAN's lattice, with the valence edge raised as spin–orbit coupling raises r²SCAN's. The code is our DFT code, but for the channel's lattice and spin–orbit shift and the glass's ε∞, which are VASP's.", "check_against_measurements": {"summary": "This method failed its check, against internal photoemission from one group on 12 channels and photoemission from seven groups on silicon. Between channels, a change in the insulator's conduction edge over the channel's valence edge was 0.68 eV off (root mean square), where 0.5 was allowed and predicting no change gives 0.70. A change of insulator was 0.69 eV off for electrons, against 0.64, and 0.87 for holes, against 0.92. Without silica, both were about twice as far off as predicting no change. Against internal photoemission, the conduction edges of insulators other than silica lay 0.5 eV too low on silicon, on average, and 0.5 eV too high on germanium. Barriers for holes were 0.7 eV too high on average, and Al₂O₃'s and HfO₂'s on silicon 0.9 to 2.3 eV too high. Nine of the alloy channels weren't compared, SiGe among them. The channel's gap, which the barrier for electrons subtracts, is unchecked, as are the density, the permittivity and the bonds.", "properties": {}}, "caveats": ["The potential feels no long-range field, and it sets where the ions near the interface end up, and so the interface's dipole. Melting eight pairs again in r²SCAN moved their mean barriers by up to 0.7 eV, and the standard errors leave that out.", "A stack has a gap if r²SCAN gives it over 0.3 eV at its one k-point. The others are averaged in, and the mean is unsound if they are the majority.", "By our own rule, a cell is partly crystallised if its cations' strongest Bragg peak is over half a perfect crystal's. Glassy ones have 0.15 to 0.4 of it, and some lie between.", "The hybrid's gaps of these glasses can miss those of real films by about 2 eV either way. Silica's is 9.9 eV against a measured 8.9 (Afanas'ev and Stesmans, 2000)."], "against_photoemission": "This very pair wasn't compared. In the check's Al₂Hf₂O₇ on Si, the insulator's conduction edge over the channel's valence edge is 0.76 eV below one group's measured value, and the barrier for holes is 1.77 eV above one group's measured value. In the check's HfO₂ on Si, the insulator's conduction edge over the channel's valence edge is 0.65 eV below the median of 3 series of measurements (whose values span 0.1 eV), and the barrier for holes is 1.12 eV above the median of 6 series of measurements (whose values span 0.6 eV). In the check's Hf₀.₇Si₀.₃O₂ on Si, the insulator's conduction edge over the channel's valence edge is 0.37 eV below the median of 2 series of measurements (whose values span 0.5 eV), and the barrier for holes is 1.20 eV above the median of 2 series of measurements (whose values span 0.6 eV). In the check's Hf₀.₉Si₀.₁O₂ on Si, the insulator's conduction edge over the channel's valence edge is 0.25 eV below one group's measured value, and the barrier for holes is 0.63 eV above one group's measured value. This design may miss by another amount.", "this_stack": {"electron_barrier_ev": 1.785, "hole_barrier_ev": 3.04, "r2scan_gap_at_one_k_point_ev": 1.171}, "mean_of_all_stacks": {"electron_barrier_ev": 1.688, "hole_barrier_ev": 3.138, "percent_with_a_gap": 100.0}, "partly_crystallised": false, "strongest_bragg_peak_of_the_cations": 0.329, "mean_atom_of_the_channel_faces": {"bonds_to_insulator_anions": 2.0, "bonds_to_insulator_cations": 0.0, "bonds_along_the_face": 0.0, "share_with_under_four_bonds": 0.0}, "largest_force_left_ev_angstrom": 0.737, "quench_ps": 13.8, "structure_from_learned_potential": {"lattice_angstrom": [[10.88, 0.0, 0.0], [0.0, 10.88, 0.0], [0.0, 0.0, 32.011]], "sites_fractional": [["Si", 0.9769, 0.0055, 0.4261], ["Si", 0.2723, 0.2752, 0.4251], ["Si", 0.0306, 0.5096, 0.4239], ["Si", 0.2297, 0.7355, 0.425], ["Si", 0.5279, 0.0146, 0.4307], ["Si", 0.7209, 0.2373, 0.4239], ["Si", 0.4832, 0.479, 0.4261], ["Si", 0.7916, 0.766, 0.4292], ["Si", 0.1349, 0.3755, 0.3798], ["Si", 0.382, 0.123, 0.3865], ["Si", 0.1222, 0.8843, 0.3853], ["Si", 0.3764, 0.6272, 0.3843], ["Si", 0.6174, 0.3746, 0.3807], ["Si", 0.8675, 0.1337, 0.3816], ["Si", 0.634, 0.8705, 0.3877], ["Si", 0.8834, 0.6221, 0.3838], ["Si", 0.0009, 0.252, 0.34], ["Si", 0.2526, 0.0023, 0.3422], ["Si", 0.0027, 0.7535, 0.3407], ["Si", 0.2559, 0.5047, 0.339], ["Si", 0.4966, 0.247, 0.3394], ["Si", 0.7487, 0.9983, 0.3407], ["Si", 0.5039, 0.7524, 0.3425], ["Si", 0.751, 0.501, 0.3412], ["Si", 0.125, 0.125, 0.2974], ["Si", 0.375, 0.375, 0.2974], ["Si", 0.125, 0.625, 0.2974], ["Si", 0.375, 0.875, 0.2974], ["Si", 0.625, 0.125, 0.2974], ["Si", 0.875, 0.375, 0.2974], ["Si", 0.625, 0.625, 0.2974], ["Si", 0.875, 0.875, 0.2974], ["Si", 0.0, 0.0, 0.2549], ["Si", 0.25, 0.25, 0.2549], ["Si", 0.0, 0.5, 0.2549], ["Si", 0.25, 0.75, 0.2549], ["Si", 0.5, 0.0, 0.2549], ["Si", 0.75, 0.25, 0.2549], ["Si", 0.5, 0.5, 0.2549], ["Si", 0.75, 0.75, 0.2549], ["Si", 0.125, 0.375, 0.2124], ["Si", 0.375, 0.125, 0.2124], ["Si", 0.125, 0.875, 0.2124], ["Si", 0.375, 0.625, 0.2124], ["Si", 0.625, 0.375, 0.2124], ["Si", 0.875, 0.125, 0.2124], ["Si", 0.625, 0.875, 0.2124], ["Si", 0.875, 0.625, 0.2124], ["Si", 0.0, 0.25, 0.1699], ["Si", 0.25, 0.0, 0.1699], ["Si", 0.0, 0.75, 0.1699], ["Si", 0.25, 0.5, 0.1699], ["Si", 0.5, 0.25, 0.1699], ["Si", 0.75, 0.0, 0.1699], ["Si", 0.5, 0.75, 0.1699], ["Si", 0.75, 0.5, 0.1699], ["Si", 0.125, 0.125, 0.1274], ["Si", 0.375, 0.375, 0.1274], ["Si", 0.125, 0.625, 0.1274], ["Si", 0.375, 0.875, 0.1274], ["Si", 0.625, 0.125, 0.1274], ["Si", 0.875, 0.375, 0.1274], ["Si", 0.625, 0.625, 0.1274], ["Si", 0.875, 0.875, 0.1274], ["Si", 0.0007, 0.9995, 0.0833], ["Si", 0.2513, 0.2472, 0.0845], ["Si", 0.9992, 0.5003, 0.0867], ["Si", 0.2522, 0.7497, 0.084], ["Si", 0.5066, 0.9918, 0.0851], ["Si", 0.7468, 0.2522, 0.0852], ["Si", 0.4995, 0.5009, 0.0834], ["Si", 0.7488, 0.752, 0.0824], ["Si", 0.1168, 0.3704, 0.0446], ["Si", 0.3836, 0.1187, 0.0447], ["Si", 0.1353, 0.8804, 0.0402], ["Si", 0.3699, 0.6187, 0.0397], ["Si", 0.6285, 0.3801, 0.0406], ["Si", 0.8614, 0.1191, 0.0429], ["Si", 0.6205, 0.869, 0.0362], ["Si", 0.8827, 0.6272, 0.0426], ["Si", 0.9755, 0.2569, 0.0036], ["Si", 0.2947, 0.9781, 0.9974], ["Si", 0.0245, 0.7368, 0.0004], ["Si", 0.2149, 0.5116, 0.0007], ["Si", 0.513, 0.2356, 0.0024], ["Si", 0.7164, 0.0271, 0.9949], ["Si", 0.4809, 0.7477, 0.9931], ["Si", 0.7842, 0.4812, 0.0004], ["O", 0.4597, 0.7497, 0.6345], ["O", 0.7883, 0.3267, 0.7916], ["O", 0.5174, 0.2651, 0.6382], ["Hf", 0.2137, 0.3107, 0.5876], ["O", 0.5712, 0.7406, 0.5442], ["Hf", 0.8746, 0.6759, 0.8534], ["O", 0.1389, 0.1513, 0.547], ["O", 0.121, 0.6777, 0.5583], ["Hf", 0.6174, 0.3915, 0.6096], ["O", 0.1226, 0.6121, 0.7297], ["Hf", 0.7792, 0.9416, 0.6003], ["O", 0.7719, 0.003, 0.5435], ["O", 0.6015, 0.3939, 0.9069], ["O", 0.124, 0.6819, 0.6438], ["O", 0.2802, 0.007, 0.8383], ["O", 0.3731, 0.381, 0.441], ["O", 0.8846, 0.8874, 0.4376], ["Hf", 0.3311, 0.9665, 0.8966], ["O", 0.0444, 0.2745, 0.6207], ["Hf", 0.4734, 0.1038, 0.6117], ["Hf", 0.421, 0.8084, 0.5131], ["Hf", 0.0162, 0.726, 0.7703], ["Ca", 0.8581, 0.1486, 0.8137], ["Hf", 0.093, 0.064, 0.7442], ["O", 0.1643, 0.3902, 0.7979], ["O", 0.6741, 0.1784, 0.8634], ["O", 0.0513, 0.7662, 0.8391], ["O", 0.3703, 0.8268, 0.7151], ["Ca", 0.8977, 0.2345, 0.6723], ["Ca", 0.1729, 0.8088, 0.6945], ["O", 0.9958, 0.0686, 0.4724], ["Hf", 0.6484, 0.5897, 0.907], ["O", 0.1186, 0.8908, 0.7698], ["O", 0.0002, 0.4409, 0.4679], ["O", 0.9399, 0.7712, 0.7168], ["Hf", 0.108, 0.5058, 0.6748], ["O", 0.272, 0.0512, 0.9535], ["O", 0.9929, 0.577, 0.8905], ["O", 0.784, 0.3198, 0.6178], ["O", 0.1045, 0.0057, 0.6846], ["O", 0.6184, 0.1404, 0.9813], ["Ca", 0.3402, 0.2206, 0.6907], ["O", 0.768, 0.5228, 0.8603], ["O", 0.4929, 0.8022, 0.8103], ["O", 0.1373, 0.9399, 0.8991], ["O", 0.7711, 0.9869, 0.9507], ["O", 0.6552, 0.8498, 0.7115], ["Hf", 0.4659, 0.4789, 0.5287], ["Ca", 0.139, 0.7186, 0.9116], ["O", 0.3405, 0.3551, 0.5415], ["O", 0.9755, 0.5561, 0.8044], ["O", 0.4208, 0.3894, 0.7847], ["O", 0.5482, 0.5158, 0.4702], ["O", 0.8436, 0.7612, 0.798], ["Hf", 0.3875, 0.6852, 0.8414], ["O", 0.6617, 0.5421, 0.6402], ["O", 0.9091, 0.9917, 0.8629], ["O", 0.3357, 0.7888, 0.8902], ["Ca", 0.0766, 0.0506, 0.6131], ["O", 0.8653, 0.0462, 0.6405], ["O", 0.2061, 0.2278, 0.4674], ["Hf", 0.598, 0.6855, 0.6024], ["Ca", 0.7013, 0.9568, 0.8851], ["O", 0.5134, 0.5723, 0.8626], ["Ca", 0.6549, 0.7349, 0.7697], ["O", 0.6285, 0.1258, 0.4434], ["O", 0.3811, 0.8601, 0.9807], ["O", 0.2861, 0.7905, 0.467], ["O", 0.5295, 0.6705, 0.9524], ["Ca", 0.2083, 0.2498, 0.9332], ["O", 0.8878, 0.2689, 0.5372], ["O", 0.1268, 0.6294, 0.9857], ["O", 0.0901, 0.387, 0.5458], ["Ca", 0.2773, 0.2182, 0.8152], ["Hf", 0.5426, 0.2082, 0.906], ["Ca", 0.8423, 0.9442, 0.7024], ["Hf", 0.8791, 0.4505, 0.7623], ["O", 0.9876, 0.7983, 0.9569], ["O", 0.3549, 0.6262, 0.5251], ["O", 0.4419, 0.2782, 0.9607], ["O", 0.3827, 0.2516, 0.8799], ["O", 0.7621, 0.5372, 0.9541], ["O", 0.475, 0.9616, 0.4747], ["Hf", 0.107, 0.4797, 0.8503], ["Ca", 0.7812, 0.4999, 0.4957], ["O", 0.505, 0.0223, 0.9042], ["O", 0.9554, 0.8665, 0.5822], ["O", 0.7856, 0.7101, 0.4754], ["O", 0.8881, 0.5571, 0.5579], ["O", 0.2871, 0.6452, 0.7916], ["Hf", 0.2806, 0.4806, 0.7626], ["Ca", 0.6139, 0.3869, 0.8275], ["O", 0.6002, 0.9597, 0.6203], ["O", 0.2914, 0.1601, 0.6156], ["O", 0.9629, 0.4107, 0.7085], ["O", 0.8816, 0.3682, 0.9861], ["Ca", 0.6947, 0.1869, 0.5217], ["O", 0.6352, 0.3993, 0.5454], ["Hf", 0.9275, 0.3892, 0.5848], ["O", 0.4424, 0.0471, 0.6749], ["Ca", 0.3521, 0.9215, 0.7752], ["O", 0.2438, 0.441, 0.9581], ["O", 0.7524, 0.5609, 0.7444], ["O", 0.264, 0.1278, 0.7496], ["Ca", 0.3372, 0.1052, 0.5181], ["O", 0.9553, 0.5247, 0.6346], ["O", 0.35, 0.9158, 0.5523], ["Ca", 0.3967, 0.4549, 0.9128], ["Hf", 0.5038, 0.8785, 0.6784], ["Hf", 0.0779, 0.9528, 0.8406], ["O", 0.2458, 0.408, 0.7059], ["O", 0.7665, 0.3076, 0.4645], ["Ca", 0.9024, 0.8855, 0.5111], ["O", 0.0704, 0.333, 0.8818], ["O", 0.7371, 0.7466, 0.8878], ["O", 0.5123, 0.1481, 0.5544], ["O", 0.2227, 0.458, 0.6241], ["Ca", 0.2926, 0.6471, 0.5992], ["Ca", 0.1579, 0.5517, 0.5084], ["Ca", 0.8851, 0.4016, 0.9111], ["O", 0.129, 0.6233, 0.4388], ["O", 0.4857, 0.5306, 0.5892], ["Ca", 0.8089, 0.6253, 0.6795], ["O", 0.2541, 0.5585, 0.8733], ["Ca", 0.9726, 0.9966, 0.9366], ["Hf", 0.0423, 0.2383, 0.5048], ["O", 0.9143, 0.1135, 0.7364], ["Hf", 0.9851, 0.6833, 0.5952], ["O", 0.7683, 0.7574, 0.6198], ["O", 0.0274, 0.1908, 0.9622], ["O", 0.065, 0.1118, 0.8073]]}, "structure_after_r2scan": {"lattice_angstrom": [[10.88, 0.0, 0.0], [0.0, 10.88, 0.0], [0.0, 0.0, 32.011]], "sites_fractional": [["Si", 0.9756, 0.0009, 0.4248], ["Si", 0.2705, 0.2735, 0.4245], ["Si", 0.0283, 0.5073, 0.4225], ["Si", 0.2285, 0.7307, 0.4229], ["Si", 0.5257, 0.0134, 0.4297], ["Si", 0.7204, 0.2337, 0.4234], ["Si", 0.4811, 0.4765, 0.4252], ["Si", 0.7887, 0.7635, 0.4278], ["Si", 0.1332, 0.3729, 0.3792], ["Si", 0.3803, 0.1215, 0.3865], ["Si", 0.122, 0.8821, 0.3848], ["Si", 0.3761, 0.6246, 0.3833], ["Si", 0.6169, 0.3724, 0.3807], ["Si", 0.8671, 0.1315, 0.3813], ["Si", 0.6316, 0.8691, 0.3874], ["Si", 0.881, 0.6201, 0.3831], ["Si", 0.9995, 0.2502, 0.3395], ["Si", 0.2517, 0.0014, 0.3417], ["Si", 0.0015, 0.7521, 0.3404], ["Si", 0.2545, 0.5023, 0.3385], ["Si", 0.4954, 0.2457, 0.3393], ["Si", 0.7476, 0.9967, 0.3404], ["Si", 0.5029, 0.7514, 0.3418], ["Si", 0.7493, 0.4993, 0.3407], ["Si", 0.125, 0.125, 0.2974], ["Si", 0.375, 0.375, 0.2974], ["Si", 0.125, 0.625, 0.2974], ["Si", 0.375, 0.875, 0.2974], ["Si", 0.625, 0.125, 0.2974], ["Si", 0.875, 0.375, 0.2974], ["Si", 0.625, 0.625, 0.2974], ["Si", 0.875, 0.875, 0.2974], ["Si", 0.0, 0.0, 0.2549], ["Si", 0.25, 0.25, 0.2549], ["Si", 0.0, 0.5, 0.2549], ["Si", 0.25, 0.75, 0.2549], ["Si", 0.5, 0.0, 0.2549], ["Si", 0.75, 0.25, 0.2549], ["Si", 0.5, 0.5, 0.2549], ["Si", 0.75, 0.75, 0.2549], ["Si", 0.125, 0.375, 0.2124], ["Si", 0.375, 0.125, 0.2124], ["Si", 0.125, 0.875, 0.2124], ["Si", 0.375, 0.625, 0.2124], ["Si", 0.625, 0.375, 0.2124], ["Si", 0.875, 0.125, 0.2124], ["Si", 0.625, 0.875, 0.2124], ["Si", 0.875, 0.625, 0.2124], ["Si", 0.0, 0.25, 0.1699], ["Si", 0.25, 0.0, 0.1699], ["Si", 0.0, 0.75, 0.1699], ["Si", 0.25, 0.5, 0.1699], ["Si", 0.5, 0.25, 0.1699], ["Si", 0.75, 0.0, 0.1699], ["Si", 0.5, 0.75, 0.1699], ["Si", 0.75, 0.5, 0.1699], ["Si", 0.125, 0.125, 0.1274], ["Si", 0.375, 0.375, 0.1274], ["Si", 0.125, 0.625, 0.1274], ["Si", 0.375, 0.875, 0.1274], ["Si", 0.625, 0.125, 0.1274], ["Si", 0.875, 0.375, 0.1274], ["Si", 0.625, 0.625, 0.1274], ["Si", 0.875, 0.875, 0.1274], ["Si", 0.0013, 0.999, 0.0836], ["Si", 0.2519, 0.2457, 0.0847], ["Si", 0.9998, 0.4989, 0.0868], ["Si", 0.252, 0.7498, 0.0842], ["Si", 0.5055, 0.9919, 0.0851], ["Si", 0.7467, 0.2524, 0.0851], ["Si", 0.5005, 0.5002, 0.0836], ["Si", 0.7484, 0.7513, 0.0827], ["Si", 0.1179, 0.3679, 0.045], ["Si", 0.3805, 0.1155, 0.044], ["Si", 0.1325, 0.8779, 0.04], ["Si", 0.3702, 0.6186, 0.0405], ["Si", 0.6256, 0.3776, 0.0397], ["Si", 0.8639, 0.1193, 0.0433], ["Si", 0.6195, 0.8687, 0.0366], ["Si", 0.8804, 0.6246, 0.0432], ["Si", 0.9771, 0.2566, 0.0033], ["Si", 0.2906, 0.9737, 0.9968], ["Si", 0.0225, 0.7309, 0.0009], ["Si", 0.2168, 0.5098, 0.0023], ["Si", 0.5118, 0.2295, 0.0018], ["Si", 0.7188, 0.026, 0.9969], ["Si", 0.4787, 0.7474, 0.9939], ["Si", 0.784, 0.4785, 0.0007], ["O", 0.4549, 0.7505, 0.6345], ["O", 0.7835, 0.323, 0.792], ["O", 0.5284, 0.2657, 0.6366], ["Hf", 0.2159, 0.3095, 0.5852], ["O", 0.5704, 0.741, 0.5447], ["Hf", 0.8699, 0.6704, 0.8513], ["O", 0.1371, 0.1488, 0.5465], ["O", 0.1132, 0.6706, 0.5537], ["Hf", 0.623, 0.3947, 0.6091], ["O", 0.1331, 0.6113, 0.7233], ["Hf", 0.7808, 0.9387, 0.6004], ["O", 0.7707, 0.0006, 0.5439], ["O", 0.6042, 0.387, 0.9079], ["O", 0.1215, 0.6854, 0.6395], ["O", 0.27, 0.0037, 0.8421], ["O", 0.3698, 0.3807, 0.4406], ["O", 0.8819, 0.8845, 0.4365], ["Hf", 0.3285, 0.9436, 0.8974], ["O", 0.0499, 0.2765, 0.621], ["Hf", 0.4784, 0.1069, 0.6134], ["Hf", 0.4218, 0.8013, 0.5105], ["Hf", 0.0262, 0.7176, 0.7715], ["Ca", 0.8451, 0.1431, 0.8157], ["Hf", 0.0836, 0.0599, 0.7476], ["O", 0.1682, 0.3834, 0.7933], ["O", 0.6719, 0.1723, 0.8625], ["O", 0.0373, 0.7647, 0.8389], ["O", 0.3558, 0.8296, 0.715], ["Ca", 0.9024, 0.2273, 0.6715], ["Ca", 0.1609, 0.8143, 0.6912], ["O", 0.9945, 0.0636, 0.4714], ["Hf", 0.6495, 0.5909, 0.9083], ["O", 0.1166, 0.8892, 0.7713], ["O", 0.9978, 0.4385, 0.4667], ["O", 0.9518, 0.7741, 0.7171], ["Hf", 0.1113, 0.5014, 0.6694], ["O", 0.2642, 0.0445, 0.9527], ["O", 0.996, 0.568, 0.8867], ["O", 0.7883, 0.3199, 0.6183], ["O", 0.1191, 0.0333, 0.6855], ["O", 0.6197, 0.1361, 0.9819], ["Ca", 0.2903, 0.1871, 0.6887], ["O", 0.7682, 0.5163, 0.8617], ["O", 0.4704, 0.7768, 0.8028], ["O", 0.1351, 0.917, 0.9013], ["O", 0.7775, 0.9844, 0.9533], ["O", 0.6441, 0.8409, 0.7124], ["Hf", 0.4689, 0.474, 0.5279], ["Ca", 0.1409, 0.7023, 0.9124], ["O", 0.3429, 0.351, 0.5399], ["O", 0.971, 0.5469, 0.8011], ["O", 0.4196, 0.4941, 0.7879], ["O", 0.5477, 0.5123, 0.4694], ["O", 0.8385, 0.7482, 0.7953], ["Hf", 0.379, 0.6485, 0.8329], ["O", 0.6621, 0.5455, 0.6406], ["O", 0.907, 0.99, 0.8674], ["O", 0.3358, 0.7708, 0.8824], ["Ca", 0.0764, 0.0509, 0.6101], ["O", 0.871, 0.0378, 0.6415], ["O", 0.2031, 0.2266, 0.4669], ["Hf", 0.5959, 0.6874, 0.6029], ["Ca", 0.7028, 0.954, 0.8897], ["O", 0.5154, 0.5704, 0.8657], ["Ca", 0.6428, 0.7148, 0.7679], ["O", 0.6268, 0.1231, 0.443], ["O", 0.3764, 0.8557, 0.9781], ["O", 0.2878, 0.7825, 0.4649], ["O", 0.53, 0.6698, 0.9536], ["Ca", 0.2139, 0.2489, 0.9341], ["O", 0.8877, 0.2618, 0.5375], ["O", 0.1273, 0.6256, 0.9867], ["O", 0.0903, 0.3834, 0.5441], ["Ca", 0.2381, 0.2083, 0.8232], ["Hf", 0.5373, 0.2047, 0.9041], ["Ca", 0.8287, 0.9356, 0.7042], ["Hf", 0.8744, 0.4417, 0.7602], ["O", 0.9841, 0.787, 0.9566], ["O", 0.3564, 0.6201, 0.5235], ["O", 0.4391, 0.268, 0.9595], ["O", 0.3861, 0.2598, 0.8763], ["O", 0.765, 0.5351, 0.9542], ["O", 0.4723, 0.9592, 0.4737], ["Hf", 0.1122, 0.4783, 0.8459], ["Ca", 0.7815, 0.497, 0.4939], ["O", 0.4979, 0.0174, 0.903], ["O", 0.9561, 0.8658, 0.5804], ["O", 0.7822, 0.7081, 0.4744], ["O", 0.8802, 0.5506, 0.557], ["O", 0.2117, 0.6386, 0.7976], ["Hf", 0.2603, 0.4937, 0.757], ["Ca", 0.6198, 0.3921, 0.8322], ["O", 0.6039, 0.9593, 0.6233], ["O", 0.294, 0.1577, 0.613], ["O", 0.9634, 0.4083, 0.7067], ["O", 0.8823, 0.3671, 0.9863], ["Ca", 0.6917, 0.1822, 0.5212], ["O", 0.6356, 0.3915, 0.545], ["Hf", 0.9282, 0.3859, 0.5831], ["O", 0.4344, 0.046, 0.6748], ["Ca", 0.3417, 0.921, 0.7772], ["O", 0.2477, 0.4407, 0.9594], ["O", 0.7502, 0.5516, 0.7413], ["O", 0.2534, 0.1254, 0.756], ["Ca", 0.3347, 0.0925, 0.5191], ["O", 0.9568, 0.5231, 0.6323], ["O", 0.3381, 0.8966, 0.5499], ["Ca", 0.4026, 0.4556, 0.9153], ["Hf", 0.4936, 0.876, 0.6792], ["Hf", 0.0708, 0.9455, 0.844], ["O", 0.2393, 0.3973, 0.7034], ["O", 0.768, 0.3016, 0.4645], ["Ca", 0.8978, 0.8827, 0.5097], ["O", 0.0858, 0.3249, 0.8763], ["O", 0.7369, 0.7442, 0.8868], ["O", 0.5095, 0.1343, 0.5544], ["O", 0.2267, 0.4618, 0.6199], ["Ca", 0.2903, 0.6568, 0.5944], ["Ca", 0.1635, 0.5435, 0.5054], ["Ca", 0.8942, 0.3981, 0.9111], ["O", 0.1269, 0.6204, 0.4374], ["O", 0.4908, 0.5321, 0.5876], ["Ca", 0.8146, 0.6192, 0.678], ["O", 0.2583, 0.5406, 0.8737], ["Ca", 0.9799, 0.9896, 0.941], ["Hf", 0.0397, 0.2335, 0.5033], ["O", 0.9047, 0.1036, 0.7375], ["Hf", 0.9823, 0.6813, 0.5923], ["O", 0.7711, 0.7551, 0.6187], ["O", 0.0275, 0.1962, 0.9603], ["O", 0.0516, 0.1062, 0.8099]]}, "definitions": "The barrier for holes is the channel's valence edge less the insulator's, and that for electrons is the insulator's conduction edge less the channel's. By our own rule, the glass's valence edge passes over one filled level for every 20 anions, which in oxides usually puts it 0.2 to 0.7 eV under the highest, and with nitrogen can put it further. Its conduction edge passes over up to as many empty levels that are spread over fewer than ten atoms.", "run_times": ["r²SCAN and HSE06 on the channel's crystal in our DFT code (8 atoms): 26 s on 16 vCPUs (Intel Xeon).", "melt, quench and vibrations of the glass with PET-MAD, 6 runs (105 atoms): 2,150 to 2,675 s each on 4 vCPUs (AMD EPYC).", "r²SCAN relaxation of the glass in our DFT code, 6 runs (105 atoms): 153 to 1,442 s each on 16 vCPUs (AMD EPYC, Intel Xeon).", "levels of the glass in our DFT code, once with HSE06 and twice with dielectric-dependent PBE0, 6 runs (105 atoms): 426 to 1,017 s each on 16 vCPUs (AMD EPYC, Intel Xeon).", "melt and quench of the insulator on the channel with PET-MAD, 10 runs (219 atoms): 526 to 1,757 s each on 16 vCPUs (AMD EPYC, Intel Xeon).", "r²SCAN relaxation of the stack in our DFT code, 10 runs (219 atoms): 156 to 546 s each on 16 vCPUs (AMD EPYC, Intel Xeon)."]}